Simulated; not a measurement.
{"formula": "C12H10Dy2O16", "space_group": "P-1", "property": "surface energy and band edges", "of": {"face": "(0 1 -2)", "termination": "H, with H (out of HO) at 0.15 Å, half a plane of O at 0.34 Å, O (out of HO) at 0.51 Å and O at 0.86 Å beneath it as cut"}, "method": {"name": "r²SCAN+rVV10 on a slab", "program": "our DFT code"}, "notes": ["The cut isn't flat, but goes round some atoms.", "The cut breaks 4.2 Dy–O (2.29 to 2.30 Å) bonds per nm², besides 4.2 H···O (1.69 to 1.78 Å) hydrogen bonds, for the two new faces together.", "The slab is bare and stoichiometric. A learned potential (PET-OMat) chose its cut and starting positions, from which r²SCAN+rVV10 relaxed it.", "The remaining notes are on the crystal's structure and ground state.", "Dy is calculated as trivalent, with its 4f electrons held in the core, so their moment and levels are left out. Its PAW file is pslibrary's, regenerated with an added f projector that was set by agreement with VASP.", "The gap in r²SCAN+rVV10 is usually too narrow, but the 4f levels that are left out, above all Pr's and Tb's, can really lie inside a wide gap, and make the real one narrower still."], "caution": "Some of these results are doubtful; see the notes after them.", "values": {"surface_energy_J_per_m2": null, "ionisation_energy_eV": null, "electron_affinity_eV": null}, "structure": {"cell": {"a": 6.016, "b": 8.541, "c": 8.862, "alpha": 110.51, "beta": 111.39, "gamma": 90.85}, "sites": [["Dy", "2i", 0.1937, 0.1473, 0.314], ["H", "2i", 0.0155, 0.1622, 0.6003], ["H", "2i", 0.1723, 0.7747, 0.5361], ["H", "2i", 0.2856, 0.8645, 0.9704], ["H", "2i", 0.2493, 0.5187, 0.171], ["H", "2i", 0.3121, 0.7765, 0.7881], ["C", "2i", 0.1808, 0.2061, 0.9361], ["C", "2i", 0.3519, 0.3555, 0.97], ["C", "2i", 0.3624, 0.5109, 0.0979], ["C", "2i", 0.3874, 0.5356, 0.51], ["C", "2i", 0.4919, 0.3439, 0.8714], ["C", "2i", 0.493, 0.8212, 0.2594], ["O", "2i", 0.0226, 0.8227, 0.5106], ["O", "2i", 0.041, 0.1212, 0.7787], ["O", "2i", 0.1802, 0.173, 0.0627], ["O", "2i", 0.1996, 0.8183, 0.8425], ["O", "2i", 0.1909, 0.4385, 0.4275], ["O", "2i", 0.4159, 0.9357, 0.2031], ["O", "2i", 0.4566, 0.1685, 0.5872], ["O", "2i", 0.4245, 0.6904, 0.609]], "relaxed_in": "r²SCAN+rVV10", "starting_structure": "a measured one from the Crystallography Open Database", "slab": {"atoms": 120, "thickness_A": 12.3, "surface_cell": {"a": 6.02, "b": 16.08, "gamma": 99.1}}}, "ground_state": {"method": "r²SCAN+rVV10", "program": "our DFT code", "energy_above_hull_meV_per_atom": 85, "magnetic_order_without_4f_moments": "none"}, "notes_on_the_results": {"notes": ["More than 3.5 Å below the face, neighbouring atoms move 0.8 Å against each other as the slab relaxes, so it may no longer be a piece of this crystal. So its figures are unreliable, and none is given as a value."], "on_the_method": {"known_error": "None applies, since it gives no value."}}, "run_times": {"this_property": ["The learned potential PET-OMat, first guess at the structure, which DFT may not use (40 atoms): 25 s on 4 vCPUs (AMD EPYC).", "The learned potential PET-OMat, screening and relaxations of candidate slabs, 4 runs: from 5.2 min (at most 128 atoms, 1 face) to 24 min (at most 128 atoms, 12 faces) on 16 vCPUs (AMD EPYC), summing to 48 min.", "Our DFT code, r²SCAN+rVV10 relaxation in a fixed cell, 5 runs (cell with vacuum): from 57 s (80 atoms, 4 k-points, 8 steps) to 2.1 min (200 atoms, 4 k-points, 7 steps) on 16 vCPUs (Intel Xeon), summing to 7.0 min.", "Our DFT code, r²SCAN+rVV10 single point, 10 runs: from 7 s (40 atoms, 45 k-points) to 2.0 min (200 atoms, 9 k-points, cell with vacuum) on 16 vCPUs (Intel Xeon), summing to 6.5 min.", "Our DFT code, r²SCAN+rVV10 single point with band energies, 4 runs: from 7 s (40 atoms, 18 k-points, bands at 1 k-point) to 2.6 min (200 atoms, 9 k-points, bands at 17 k-points, cell with vacuum) on 16 vCPUs (Intel Xeon), summing to 4.3 min.", "Our DFT code, HSE06 single point with band energies (40 atoms, 18 k-points, bands at 3 k-points): 2.9 min on 16 vCPUs (Intel Xeon).", "Our DFT code, HSE06 single point (120 atoms, 4 k-points, cell with vacuum): 43 min on 32 vCPUs (Intel Xeon).", "Our DFT code, HSE06 single point (80 atoms, 4 k-points, cell with vacuum): 92 min on 16 vCPUs (Intel Xeon).", "Together these used 66 vCPU-hours.", "These runs were for 3 cuts of its faces together."]}}